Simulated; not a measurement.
{"formula": "SrMnSeO6", "space_group": "P312", "property": "orbital make-up of the electronic states", "method": {"name": "r²SCAN+U (U = 1.7 eV on Mn), with Löwdin's projections of the states", "program": "our DFT code", "known_error": "In our tests on eleven compounds of Cr to Ni, VASP's U, which acts on other orbitals than our DFT code's, gave the d states 1 to 9 points more of the valence edge, in one made the lowest empty state another band's, and moved the d states' centre up by up to 0.4 eV and the anion's p down by up to 0.6 in the five where those were compared, while another choice of orbitals often changes a share by 10 to 60% of itself."}, "notes": ["Our DFT code projects the states on free atoms' orbitals, made orthogonal by Löwdin's method, and our own script averages over energy, so counts and shares are approximate.", "A shell's centre is the mean energy of the middle 80% of its filled states, over all its element's atoms, and its marks are the means around their 10% and 90% points. Its count includes its share of the bonds, so a formally empty shell has one too.", "What a shell has below the lowest energy that is counted, as in the 2s bands of N, O and F, is left out, so its count can be short.", "Energies are from the valence-band top, and states are counted down to −12 eV. A shell may have gaps between its marks, so its centre is a mean and needn't be a level. Weight in a distant band can pull a mark far out, and the centre too.", "The U lowers the filled states of the shell that it acts on and raises the empty ones, so these figures depend on its size.", "The shares of the highest filled and the lowest empty state are means over any states that are degenerate with them. Those within 0.3 eV can differ, since a flatter band nearby can outweigh that state.", "The rest of the states lies in shells that aren't named, such as most elements' outer s, or in no orbital, as between the atoms. Most metals' empty p shells aren't projected on, so their neighbours' counts and shares take in part of that weight.", "The empty d shell of Sr is projected on for the shares, and not for the counts.", "The d shell of Sr is wide enough to take in part of the neighbours' states, so its weight in the filled states can be too high.", "These states are calculated without spin–orbit coupling, which would split Se 4p.", "The remaining notes are on the crystal's structure and ground state.", "In our tests on oxides, the gap in r²SCAN with a U missed measured ones by 0.5 eV on average, and was about as often too wide as too narrow.", "r²SCAN+U can choose the wrong magnetic order, or give one to a crystal that really has none."], "values": {"filled_shells": {"Mn 3d": {"electrons_per_atom": 4.8, "centre_eV": -3.38, "lower_mark_eV": -5.7, "upper_mark_eV": -0.7}, "Se 4p": {"electrons_per_atom": 1.4, "centre_eV": -6.13, "lower_mark_eV": -6.5, "upper_mark_eV": -4.1}, "O 2p": {"electrons_per_atom": 4.9, "centre_eV": -2.41, "lower_mark_eV": -5.9, "upper_mark_eV": -0.5}}, "shares_within_0.3_eV_of_the_valence_band_top_percent": {"O 2p": 83, "Mn 3d": 15, "Sr 4d": 1, "the rest": 2}, "shares_within_0.3_eV_of_the_conduction_band_bottom_percent": {"Mn 3d": 53, "O 2p": 35, "Sr 4d": 1, "Se 4p": 1, "the rest": 10}, "shares_of_the_highest_filled_state_percent": {"O 2p": 83, "Mn 3d": 15, "the rest": 1}, "shares_of_the_lowest_empty_state_percent": {"Mn 3d": 48, "O 2p": 26, "the rest": 25}}, "structure": {"cell": {"a": 4.91, "c": 5.411}, "sites": [["Sr", "1a", 0, 0, 0], ["Mn", "1d", "1/3", "2/3", 0.5], ["Se", "1f", "2/3", "1/3", 0.5], ["O", "6l", 0.3873, 0.0145, 0.6902]], "relaxed_in": "r²SCAN+U (U = 1.7 eV on Mn)", "starting_structure": "a calculated one, made by putting other elements into a structure from the Materials Project or the Crystallography Open Database and relaxing it with the learned potential PET-OMat"}, "ground_state": {"method": "r²SCAN+U", "program": "our DFT code", "energy_above_hull_meV_per_atom": 81, "magnetic_order": "antiferromagnetic"}, "run_times": {"this_property": ["Our DFT code, r²SCAN+U single point with density of states, 2 runs (18 atoms, 75 k-points, 770-point k-mesh for the density of states, spin-polarised): 1.8 min each on 16 vCPUs (AMD EPYC).", "Of these, the runs added for the analysis of the shells (methods run: r²SCAN+U) used 29 vCPU-minutes.", "Of these, the runs added for the analysis of the band edges (methods run: r²SCAN+U) used 29 vCPU-minutes.", "A calculation may also rest on runs that weren't added for it."]}}